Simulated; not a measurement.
{"material": "PbTiO₃/Ba₀.₅Sr₀.₅TiO₃ on NdGaO₃(001)", "family": "junctions of perovskite oxides", "design": {"substrate": "NdGaO3", "face": "001", "first": "PbTiO3", "second": "Ba0.5Sr0.5TiO3"}, "junction": "PbTiO₃/Ba₀.₅Sr₀.₅TiO₃ on NdGaO₃(001)", "structure": "perovskite", "substrate": "NdGaO₃", "face": "(001)", "method": {"program": "dft", "version": "0.2.0 for most permittivities and relaxations of superlattices", "settings": "PAW at 520 eV. Each layer is relaxed in r²SCAN as a strained bulk crystal. Its band edges are those of a dielectric-dependent hybrid, which is PBE0 with its share of exact exchange set once to the inverse of the layer's electronic permittivity in r²SCAN. r²SCAN adds the shifts from a finer k-mesh and from spin–orbit coupling. The potentials at the atoms of an r²SCAN superlattice line up the two layers, whose middles are held while the interfaces relax, and the barriers are the mean of its two interfaces'."}, "check_against_measurements": {"summary": "The barrier for holes was compared with five measured junctions (Schafranek et al., 2011; Treske et al., 2015; Baniecki et al., 2017; Kim et al., 2019; Hoffmann et al., 2026), which are too few for a verdict. Two of the five are photoemission values that their authors think 0.3 and 0.4 eV too small, and two more junctions were left out since laboratories disagree. Its mean error was 0.58 eV in a value, more than the measured values' mean size of 0.34 eV, and 0.43 eV in a change between two junctions, which beats predicting no change (0.73 eV) only through one of the five. Two barriers calculated as 1.1 eV were measured as 0.16 and 0.30 eV, and one calculated as −0.54 eV as 0.15 eV. HSE06, which hadn't been chosen beforehand, did better on the same five, with 0.37 eV in a value and 0.16 eV in a change. The barrier for electrons did worse than predicting no change, with a mean error of 1.2 eV on six junctions, whose values were derived from valence offsets and gaps, or from tunnelling fits that their authors call underestimates (Kim et al., 2017 and 2019; Cho et al., 2021). Alloys and the gaps are unchecked.", "properties": {"barrier for holes": {"bar": "missed, with too few cases, an error in a change of 0.43 eV, against a bar of 0.35 and 0.73 for predicting no change, and an error in a value of 0.58 eV, against a bar of 0.17", "least_change_taken_as_resolved": "0.75 eV"}}, "failed": {"barrier for electrons": "an error in a change of 0.83 eV, against a bar of 0.13 and 0.27 for predicting no change"}}, "warnings": "An alloy is one small ordered cell, the interfaces are undoped, and the atoms don't vibrate. Whether a layer could be grown, or would relax its strain, separate or take another structure, is untested. Each bulk layer keeps a centre of inversion, so a ferroelectric is calculated unpolarised. The superlattice's free planes can polarise. In five junctions with a titanate, barring their moves in the plane changed the r²SCAN line-up by up to 0.05 eV. Relaxed in the DFT code's r²SCAN, eleven alloys' lattice constants lay from 0.1% below to 0.8% above the interpolated ones, so an alloy's strains can be out by that much. Two B cations in equal amounts are in rock-salt order, whose gap may be far from a random alloy's. The layers share an AO plane at one interface and a BO₂ plane at the other, and the barriers are the mean of the two. Those planes leave no charge even where the cations' valences differ, so any electron gas is left out.", "definitions": "The barrier for electrons is the second layer's conduction edge less the first's, and that for holes is the first's valence edge less the second's. Of the four methods, the last is the result, and the only one that the check against measurements speaks of. The substrate only sets the lattice in the plane. Strain is positive under tension, against a lattice that in an alloy is interpolated linearly between calculated ones.", "barriers_from_the_first_layer_into_the_second_eV": {"r²SCAN": {"electrons": -0.112, "holes": 0.608}, "HSE06": {"electrons": -0.17, "holes": 0.938}, "dielectric-dependent hybrid": {"electrons": -0.03, "holes": 0.999}, "that hybrid with spin–orbit coupling": {"electrons": -0.008, "holes": 0.994}}, "calculated_alignment": "between straddling and staggered, as one barrier is under 0.1 eV", "layers": [{"material": "PbTiO₃", "is_an_ordered_model_of_an_alloy": false, "strains_along_the_cell_vectors_in_the_plane_percent": [-1.69, -1.69], "principal_strains_in_the_plane_percent": [-1.69, -1.69], "strain_along_the_growth_percent": 1.69, "mean_bonds_A": {"Ti–O": 1.962}, "mean_B_O_B_angles_degrees": {"in the plane": 168.7, "across the plane": 179.8}, "electronic_permittivity_r2scan": 7.59, "share_of_exact_exchange": 0.132, "orbitals_of_the_edges_r2scan": {"valence": {"O 2p": 0.72, "Pb 6s": 0.277}, "conduction": {"Ti 3d": 0.998}}, "gap_eV": {"r²SCAN": 1.705, "HSE06": 2.513, "dielectric-dependent hybrid": 2.34, "that hybrid with spin–orbit coupling": 2.313}, "structure_before_relaxing_A": {"symbols": ["O", "O", "O", "O", "O", "O", "O", "O", "O", "O", "O", "O", "Ti", "Ti", "Ti", "Ti", "Pb", "Pb", "Pb", "Pb"], "cell": [[5.47, 0.0, 0.0], [0.0, 5.47, 0.0], [0.0, 0.0, 7.949859]], "positions": [[1.23075, 1.50425, -0.198738], [3.96575, 1.23075, 0.198738], [1.50425, 4.23925, -0.198738], [4.23925, 3.96575, 0.198738], [0.273511, 0.0, 1.987465], [2.461489, 2.735, 1.987465], [1.50425, 1.23075, 4.173668], [4.23925, 1.50425, 3.776191], [1.23075, 3.96575, 4.173668], [3.96575, 4.23925, 3.776191], [-0.273511, 0.0, 5.962394], [3.008511, 2.735, 5.962394], [0.0, 0.0, 0.0], [2.735, 2.735, 0.0], [0.0, 0.0, 3.974929], [2.735, 2.735, 3.974929], [2.735, 0.0, 1.987465], [0.0, 2.735, 1.987465], [2.735, 0.0, 5.962394], [0.0, 2.735, 5.962394]]}, "structure_after_relaxing_A": {"symbols": ["O", "O", "O", "O", "O", "O", "O", "O", "O", "O", "O", "O", "Ti", "Ti", "Ti", "Ti", "Pb", "Pb", "Pb", "Pb"], "cell": [[5.47, 0.0, 0.0], [0.0, 5.47, 0.0], [0.0, -0.000982, 8.002274]], "positions": [[1.232354, 1.501673, 7.999909], [3.967354, 1.232346, 0.002365], [1.502646, 4.236673, 7.999909], [4.237646, 3.967346, 0.002365], [0.003773, -0.000245, 2.000569], [2.731227, 2.734755, 2.000569], [1.502646, 1.231855, 4.003503], [4.237646, 1.502164, 3.998772], [1.232354, 3.966855, 4.003503], [3.967354, 4.237164, 3.998772], [5.466227, -0.000736, 6.001706], [2.738773, 2.734264, 6.001706], [0.0, -0.0, 0.0], [2.735, 2.735, 0.0], [0.0, -0.000491, 4.001137], [2.735, 2.734509, 4.001137], [2.734483, -0.000245, 2.000569], [0.000517, 2.734755, 2.000569], [2.735517, -0.000736, 6.001706], [-0.000517, 2.734264, 6.001706]]}}, {"material": "Ba₀.₅Sr₀.₅TiO₃", "is_an_ordered_model_of_an_alloy": true, "strains_along_the_cell_vectors_in_the_plane_percent": [-2.08, -2.08], "principal_strains_in_the_plane_percent": [-2.08, -2.08], "strain_along_the_growth_percent": 1.47, "mean_bonds_A": {"Ti–O": 1.957}, "mean_B_O_B_angles_degrees": {"in the plane": 178.3, "across the plane": 180.0}, "electronic_permittivity_r2scan": 5.81, "share_of_exact_exchange": 0.172, "orbitals_of_the_edges_r2scan": {"valence": {"O 2p": 0.999}, "conduction": {"Ti 3d": 1.0}}, "gap_eV": {"r²SCAN": 2.201, "HSE06": 3.28, "dielectric-dependent hybrid": 3.309, "that hybrid with spin–orbit coupling": 3.298}, "structure_before_relaxing_A": {"symbols": ["O", "O", "O", "O", "O", "O", "O", "O", "O", "O", "O", "O", "Ti", "Ti", "Ti", "Ti", "Ba", "Sr", "Ba", "Sr"], "cell": [[5.47, 0.0, 0.0], [0.0, 5.47, 0.0], [0.0, 0.0, 8.000097]], "positions": [[1.23075, 1.50425, -0.199997], [3.96575, 1.23075, 0.199997], [1.50425, 4.23925, -0.199997], [4.23925, 3.96575, 0.199997], [0.273507, 0.0, 2.000024], [2.461493, 2.735, 2.000024], [1.23075, 1.50425, 4.200046], [3.96575, 1.23075, 3.800051], [1.50425, 4.23925, 4.200046], [4.23925, 3.96575, 3.800051], [-0.273507, 0.0, 6.000073], [3.008507, 2.735, 6.000073], [0.0, 0.0, 0.0], [2.735, 2.735, 0.0], [0.0, 0.0, 4.000049], [2.735, 2.735, 4.000049], [2.735, 0.0, 2.000024], [0.0, 2.735, 2.000024], [2.735, 0.0, 6.000073], [0.0, 2.735, 6.000073]]}, "structure_after_relaxing_A": {"symbols": ["O", "O", "O", "O", "O", "O", "O", "O", "O", "O", "O", "O", "Ti", "Ti", "Ti", "Ti", "Ba", "Sr", "Ba", "Sr"], "cell": [[5.47, 0.0, 0.0], [0.0, 5.47, 0.0], [0.0, 0.0, 8.01585]], "positions": [[1.346929, 1.388078, 8.015892], [4.122656, 1.38767, 8e-06], [1.347344, 4.08233, 8.015842], [4.123071, 4.081922, -4.1e-05], [-7e-06, -5.7e-05, 2.003963], [2.735, 2.734999, 2.003963], [1.346929, 1.388078, 4.007884], [4.122656, 1.38767, 4.007917], [1.347344, 4.08233, 4.007933], [4.123071, 4.081922, 4.007966], [5.470007, 5.7e-05, 6.011888], [2.735, 2.735001, 6.011888], [-0.0, -0.0, -0.0], [2.735, 2.735, -0.0], [-0.0, -0.0, 4.007925], [2.735, 2.735, 4.007925], [2.735004, -1e-06, 2.003963], [-1.2e-05, 2.734978, 2.003963], [2.734996, 1e-06, 6.011888], [1.2e-05, 2.735022, 6.011888]]}}], "superlattice": {"thicknesses_A": {"Ba₀.₅Sr₀.₅TiO₃": 22.0, "PbTiO₃": 26.0}, "atoms_held": [1, 3, 6, 8, 11, 14, 17, 20, 23, 26, 29, 31, 34, 36, 39, 42, 45, 48, 51, 53, 56, 59, 63, 66, 70, 73, 76, 79, 82, 85, 89, 92, 95, 98, 102, 105, 108, 111, 115, 118], "structure_before_relaxing_A": {"symbols": ["O", "O", "O", "O", "O", "O", "O", "O", "O", "O", "O", "O", "O", "O", "O", "O", "O", "O", "O", "O", "O", "O", "O", "O", "O", "O", "O", "O", "O", "O", "O", "O", "O", "Ti", "Ti", "Ti", "Ti", "Ti", "Ti", "Ti", "Ti", "Ti", "Ti", "Ti", "Ba", "Ba", "Ba", "Sr", "Sr", "Sr", "Ba", "Ba", "Sr", "Sr", "Sr", "O", "O", "O", "O", "O", "O", "O", "O", "O", "O", "O", "O", "O", "O", "O", "O", "O", "O", "O", "O", "O", "O", "O", "O", "O", "O", "O", "O", "O", "O", "O", "O", "O", "O", "O", "O", "O", "O", "O", "Ti", "Ti", "Ti", "Ti", "Ti", "Ti", "Ti", "Ti", "Ti", "Ti", "Ti", "Ti", "Ti", "Pb", "Pb", "Pb", "Pb", "Pb", "Pb", "Pb", "Pb", "Pb", "Pb", "Pb", "Pb", "Pb"], "cell": [[5.47, 0.0, 0.0], [0.0, 5.47, 0.0], [0.0, -0.003192, 48.050978]], "positions": [[1.346929, 1.388078, 4.2e-05], [1.346929, 1.388078, 8.015892], [1.346929, 1.388078, 16.031742], [4.122656, 1.38767, 8.015858], [4.122656, 1.38767, 16.031708], [1.347344, 4.079138, 48.05097], [1.347344, 4.08233, 8.015842], [1.347344, 4.08233, 16.031692], [4.123071, 4.081922, 8.015809], [4.123071, 4.081922, 16.031659], [5.469993, -5.7e-05, 2.003963], [5.469993, -5.7e-05, 10.019813], [5.469993, -5.7e-05, 18.035663], [2.735, 2.734999, 2.003963], [2.735, 2.734999, 10.019813], [2.735, 2.734999, 18.035663], [1.346929, 1.388078, 4.007884], [1.346929, 1.388078, 12.023734], [1.346929, 1.388078, 20.039584], [4.122656, 1.38767, 4.007917], [4.122656, 1.38767, 12.023767], [4.122656, 1.38767, 20.039617], [1.347344, 4.08233, 4.007933], [1.347344, 4.08233, 12.023783], [1.347344, 4.08233, 20.039633], [4.123071, 4.081922, 4.007966], [4.123071, 4.081922, 12.023816], [4.123071, 4.081922, 20.039666], [7e-06, 5.7e-05, 6.011888], [7e-06, 5.7e-05, 14.027738], [2.735, 2.735001, 6.011888], [2.735, 2.735001, 14.027738], [2.735, 2.735001, 22.043588], [0.0, 0.0, -0.0], [0.0, 0.0, 8.01585], [0.0, 0.0, 16.0317], [2.735, 2.735, 8.01585], [2.735, 2.735, 16.0317], [0.0, 0.0, 4.007925], [0.0, 0.0, 12.023775], [0.0, 0.0, 20.039625], [2.735, 2.735, 4.007925], [2.735, 2.735, 12.023775], [2.735, 2.735, 20.039625], [2.735004, -1e-06, 2.003963], [2.735004, -1e-06, 10.019813], [2.735004, -1e-06, 18.035663], [5.469988, 2.734978, 2.003963], [5.469988, 2.734978, 10.019813], [5.469988, 2.734978, 18.035663], [2.734996, 1e-06, 6.011888], [2.734996, 1e-06, 14.027738], [1.2e-05, 2.735022, 6.011888], [1.2e-05, 2.735022, 14.027738], [1.2e-05, 2.735022, 22.043588], [1.232354, 1.502409, 24.041791], [1.232354, 1.501427, 32.044065], [1.232354, 1.500445, 40.046339], [3.967354, 1.2321, 24.046521], [3.967354, 1.231118, 32.048795], [3.967354, 1.230136, 40.051069], [3.967354, 1.232346, 0.002365], [1.502646, 4.237409, 24.041791], [1.502646, 4.236427, 32.044065], [1.502646, 4.235445, 40.046339], [4.237646, 3.9671, 24.046521], [4.237646, 3.966118, 32.048795], [4.237646, 3.965136, 40.051069], [4.237646, 3.967346, 0.002365], [0.003773, -0.000491, 26.044725], [0.003773, -0.001473, 34.046999], [0.003773, -0.002455, 42.049273], [2.731227, 2.734509, 26.044725], [2.731227, 2.733527, 34.046999], [2.731227, 2.732545, 42.049273], [1.502646, 1.231609, 28.047659], [1.502646, 1.230627, 36.049933], [1.502646, 1.229645, 44.052207], [4.237646, 1.501918, 28.042928], [4.237646, 1.500936, 36.045202], [4.237646, 1.499954, 44.047476], [1.232354, 3.966609, 28.047659], [1.232354, 3.965627, 36.049933], [1.232354, 3.964645, 44.052207], [3.967354, 4.236918, 28.042928], [3.967354, 4.235936, 36.045202], [3.967354, 4.234954, 44.047476], [5.466227, 0.0, 22.043588], [5.466227, -0.000982, 30.045862], [5.466227, -0.001964, 38.048136], [5.466227, -0.002946, 46.05041], [2.738773, 2.734018, 30.045862], [2.738773, 2.733036, 38.048136], [2.738773, 2.732054, 46.05041], [0.0, -0.000246, 24.044156], [0.0, -0.001228, 32.04643], [0.0, -0.00221, 40.048704], [2.735, 2.734754, 24.044156], [2.735, 2.733772, 32.04643], [2.735, 2.73279, 40.048704], [2.735, 2.735, -0.0], [0.0, -0.000737, 28.045293], [0.0, -0.001719, 36.047567], [0.0, -0.002701, 44.049841], [2.735, 2.734263, 28.045293], [2.735, 2.733281, 36.047567], [2.735, 2.732299, 44.049841], [2.734483, -0.000491, 26.044725], [2.734483, -0.001473, 34.046999], [2.734483, -0.002455, 42.049273], [0.000517, 2.734509, 26.044725], [0.000517, 2.733527, 34.046999], [0.000517, 2.732545, 42.049273], [2.735517, 0.0, 22.043588], [2.735517, -0.000982, 30.045862], [2.735517, -0.001964, 38.048136], [2.735517, -0.002946, 46.05041], [5.469483, 2.734018, 30.045862], [5.469483, 2.733036, 38.048136], [5.469483, 2.732054, 46.05041]]}, "structure_after_relaxing_A": {"symbols": ["O", "O", "O", "O", "O", "O", "O", "O", "O", "O", "O", "O", "O", "O", "O", "O", "O", "O", "O", "O", "O", "O", "O", "O", "O", "O", "O", "O", "O", "O", "O", "O", "O", "Ti", "Ti", "Ti", "Ti", "Ti", "Ti", "Ti", "Ti", "Ti", "Ti", "Ti", "Ba", "Ba", "Ba", "Sr", "Sr", "Sr", "Ba", "Ba", "Sr", "Sr", "Sr", "O", "O", "O", "O", "O", "O", "O", "O", "O", "O", "O", "O", "O", "O", "O", "O", "O", "O", "O", "O", "O", "O", "O", "O", "O", "O", "O", "O", "O", "O", "O", "O", "O", "O", "O", "O", "O", "O", "O", "Ti", "Ti", "Ti", "Ti", "Ti", "Ti", "Ti", "Ti", "Ti", "Ti", "Ti", "Ti", "Ti", "Pb", "Pb", "Pb", "Pb", "Pb", "Pb", "Pb", "Pb", "Pb", "Pb", "Pb", "Pb", "Pb"], "cell": [[5.47, 0.0, 0.0], [0.0, 5.47, 0.0], [0.0, -0.003192, 48.050978]], "positions": [[1.329691, 1.397249, 0.020792], [1.346929, 1.388078, 8.015892], [1.343624, 1.391415, 16.035301], [4.122656, 1.38767, 8.015858], [4.119261, 1.384215, 16.035234], [1.374815, 4.102132, 48.063234], [1.347344, 4.08233, 8.015842], [1.350825, 4.085776, 16.035135], [4.123071, 4.081922, 8.015809], [4.126468, 4.078572, 16.035399], [5.468621, 0.001866, 2.005203], [5.469993, -5.7e-05, 10.019813], [5.470184, -1.6e-05, 18.0419], [2.73577, 2.734405, 2.005332], [2.735, 2.734999, 10.019813], [2.734948, 2.734963, 18.041904], [1.349016, 1.386429, 4.009786], [1.346929, 1.388078, 12.023734], [1.376431, 1.358425, 20.054597], [4.125533, 1.391378, 4.010367], [4.122656, 1.38767, 12.023767], [4.151705, 1.416596, 20.042747], [1.34402, 4.079886, 4.008533], [1.347344, 4.08233, 12.023783], [1.31816, 4.053067, 20.043119], [4.120657, 4.084833, 4.009586], [4.123071, 4.081922, 12.023816], [4.093397, 4.111459, 20.054227], [3.5e-05, -7.5e-05, 6.012311], [7e-06, 5.7e-05, 14.027738], [2.734669, 2.735564, 6.012292], [2.735, 2.735001, 14.027738], [2.735656, 2.73482, 22.042029], [0.002245, 0.018141, 0.003454], [0.0, 0.0, 8.01585], [6.8e-05, 7e-06, 16.035493], [2.735, 2.735, 8.01585], [2.735043, 2.73498, 16.035485], [-0.00022, 0.00232, 4.009699], [0.0, -0.0, 12.023775], [0.000398, -4.7e-05, 20.048857], [2.735028, 2.736855, 4.009716], [2.735, 2.735, 12.023775], [2.735428, 2.734946, 20.04886], [2.734782, 0.002435, 2.002558], [2.735004, -1e-06, 10.019813], [2.735155, -2.5e-05, 18.049779], [5.47063, 2.739716, 2.011876], [5.469988, 2.734978, 10.019813], [5.470137, 2.735009, 18.033672], [2.734871, 0.000502, 6.012299], [2.734996, 1e-06, 14.027738], [-0.000143, 2.735512, 6.012995], [1.2e-05, 2.735022, 14.027738], [0.000224, 2.734977, 22.009006], [1.219959, 1.514732, 24.007157], [1.232354, 1.501427, 32.044065], [1.232793, 1.499772, 40.047709], [3.966067, 1.230832, 24.010134], [3.967354, 1.231118, 32.048795], [3.96798, 1.231229, 40.049665], [4.084936, 1.345572, 0.006351], [1.50383, 4.238586, 24.00905], [1.502646, 4.236427, 32.044065], [1.501241, 4.234524, 40.047274], [4.249787, 3.954913, 24.008313], [4.237646, 3.966118, 32.048795], [4.236361, 3.966179, 40.051492], [4.140909, 4.056012, 0.023134], [0.001397, -0.000388, 26.031145], [0.003773, -0.001473, 34.046999], [0.002149, -0.001384, 42.050863], [2.733798, 2.734447, 26.031143], [2.731227, 2.733527, 34.046999], [2.731915, 2.732211, 42.050862], [1.509924, 1.224578, 28.035061], [1.502646, 1.230627, 36.049933], [1.518055, 1.20723, 44.057385], [4.243562, 1.507842, 28.032973], [4.237646, 1.500936, 36.045202], [4.244546, 1.502889, 44.054936], [1.226793, 3.961065, 28.035292], [1.232354, 3.965627, 36.049933], [1.217325, 3.945895, 44.053217], [3.960175, 4.244328, 28.032554], [3.967354, 4.235936, 36.045202], [3.95154, 4.243443, 44.055411], [5.46936, -0.000208, 22.042031], [5.467435, -0.001065, 30.039796], [5.466227, -0.001964, 38.048136], [5.469699, -0.012298, 46.04597], [2.737691, 2.73406, 30.039798], [2.738773, 2.733036, 38.048136], [2.731209, 2.726636, 46.046026], [0.000528, -0.000279, 24.02027], [0.0, -0.001228, 32.04643], [0.000151, -2.3e-05, 40.049905], [2.735345, 2.734642, 24.020276], [2.735, 2.733772, 32.04643], [2.735386, 2.734821, 40.049935], [2.737608, 2.752836, 0.003609], [5.9e-05, -0.000654, 28.033866], [0.0, -0.001719, 36.047567], [0.003559, 0.013424, 44.056053], [2.735314, 2.734336, 28.033866], [2.735, 2.733281, 36.047567], [2.735044, 2.749783, 44.05614], [2.735096, -0.000414, 26.038746], [2.734483, -0.001473, 34.046999], [2.735214, 0.001248, 42.046381], [0.000407, 2.734623, 26.024135], [0.000517, 2.733527, 34.046999], [-0.000178, 2.735994, 42.049735], [2.735663, -0.000193, 22.05663], [2.73528, -0.000798, 30.041478], [2.735517, -0.001964, 38.048136], [2.73885, 0.020866, 46.03165], [5.469832, 2.734272, 30.04029], [5.469483, 2.733036, 38.048136], [5.473507, 2.755208, 46.077714]]}}, "run_times": ["r²SCAN relaxation of a strained layer in the DFT code, 4 runs (20 atoms): 26 to 44 s each on 16 vCPUs (AMD EPYC, Intel Xeon).", "r²SCAN bands and permittivity of a strained layer in the DFT code, 2 runs (20 atoms): 110 to 220 s each on 16 vCPUs (AMD EPYC, Intel Xeon).", "r²SCAN, HSE06, dielectric-dependent hybrid and spin–orbit levels of a strained layer in the DFT code, 2 runs (20 atoms): 91 to 237 s each on 16 vCPUs (AMD EPYC, Intel Xeon).", "r²SCAN relaxation of the superlattice (120 atoms): 165 s on 16 vCPUs (AMD EPYC)."]}